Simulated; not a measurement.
{"formula": "PrNi", "space_group": "Cmcm", "property": "relaxed structure and ground state", "method": {"name": "B3LYP", "program": "our DFT code", "in_general": "The crystal is relaxed with density functional theory in our DFT code, a plane-wave PAW code, using B3LYP, a hybrid functional that was fitted to molecules, with a fifth of exact exchange, with spin. DFT starts from a learned potential's guess (PET-MAD or PET-OMat) where that lies near the starting structure, and from the starting structure too where the guess goes far. A few collinear magnetic orders are tried wherever a moment survives, and the relaxation keeps the starting symmetry unless such an order lowers it. All this is at 0 K, for perfectly ordered crystals, without zero-point energy, spin–orbit coupling, a Hubbard U or long-range dispersion forces. Here r²SCAN relaxes each crystal first and searches its magnetic orders. B3LYP then relaxes it again on a coarser k-mesh, and its energy is corrected to the usual mesh by the change that r²SCAN shows between the two. In HSE06, where we tested it, that leaves an error of about 2 meV per atom in an insulator, and up to 20 in a metal. Where both functionals give a crystal no moments and a gap of over 0.15 eV, and r²SCAN shows that the coarser mesh displaces its structure, that is corrected in the same way.", "caveats": ["Elemental Ni's magnetic order and energy are in doubt, since its d orbitals have several states. In our tests in HSE06, a ferromagnet of lower symmetry lay 0.05 eV per atom below the cubic one that was compared.", "Holding 4f in the core can leave false steps in formation energy against La and Lu, which keep it in the valence. We haven't measured them in B3LYP. A frozen 4f shell overstates the lanthanides' contraction. In our r²SCAN tests against measured cells, insulators' volumes were typically 2% too large with Pr or Nd and 1 to 2% too small with Dy to Tm, against 0.5% too large with Y, La or Lu.", "Our PAW files hold the 4f electrons of Pr in the core, as those of a trivalent ion, so its 4f moments and levels are left out unless a method treats that shell by name."]}, "notes": ["Pr is calculated as trivalent, with its 4f electrons held in the core, so their moment and levels are left out. Its PAW file is pslibrary's, regenerated by Quantum ESPRESSO 7.5's atomic code with an added f projector that was set by agreement with VASP.", "Holding 4f in the core can leave false steps in formation energy against La and Lu, which keep it in the valence. We haven't measured them in B3LYP. A frozen 4f shell overstates the lanthanides' contraction. In our r²SCAN tests against measured cells, insulators' volumes were typically 2% too large with Pr or Nd and 1 to 2% too small with Dy to Tm, against 0.5% too large with Y, La or Lu.", "B3LYP began from r²SCAN's result, and ran on a coarser k-mesh. Its energy is corrected to the usual mesh by the change that r²SCAN shows between the two, which in a metal leaves it uncertain by 5 to 20 meV per atom.", "Elemental Ni's magnetic order and energy are in doubt, since its d orbitals have several states. In our tests in HSE06, a ferromagnet of lower symmetry lay 0.05 eV per atom below the cubic one that was compared."], "structure": {"cell": {"a": 3.851, "b": 10.922, "c": 4.438}, "sites": [["Pr", "4c", 0, 0.1342, 0.25], ["Ni", "4c", 0, 0.4226, 0.25]], "relaxed_in": "B3LYP", "starting_structure": "a measured one from the Crystallography Open Database", "before_relaxation": {"space_group": "Cmcm", "cell": {"a": 3.831, "b": 10.543, "c": 4.369}, "sites": [["Pr", "4c", 0, 0.1382, 0.25], ["Ni", "4c", 0, 0.4276, 0.25]]}}, "values": {"volume_Å3_per_atom": 23.33, "density_g_per_cm3": 7.1, "formation_energy_eV_per_atom": -0.423, "band_gap_eV": 0.0, "magnetic_order_without_4f_moments": "none"}, "measured": ["Measured at an unlisted temperature: a = 3.831 Å, b = 10.543 Å and c = 4.369 Å (Physical Review B 68, 134452, 2003; COD 1534001). The relaxed volume is 5.8% larger. In the measured cell, the relaxed fractional coordinates put every atom within 0.06 Å of its measured place."], "notes_on_the_results": {"notes": ["Relaxed PrNi: space group Cmcm, 4 atoms in the primitive cell, 23.33 Å³ per atom, 7.10 g/cm³", "Neighbours: Pr has 7 Ni (4 at 3.00, 2 at 3.01 and 1 at 3.15 Å) and 8 Pr (2 at 3.68, 2 at 3.85 and 4 at 3.88 Å). Ni has 2 Ni at 2.79 Å and 7 Pr (4 at 3.00, 2 at 3.01 and 1 at 3.15 Å).", "Formation energy: −0.423 eV per atom, from double hcp Pr (space group P6_3/mmc) and ferromagnetic fcc Ni (space group Fm-3m).", "Magnetism: no moments. Pr's 4f moment is left out, since its 4f electrons are held in the core. No lower state with moments came from a search in r²SCAN, or from a start with high spins in B3LYP.", "r²SCAN had relaxed the crystal to 22.26 Å³ per atom.", "Band gap (B3LYP): none, so it is a metal."]}, "run_times": {"this_calculation": ["Our DFT code, r²SCAN single point, 13 runs: from 5 s (4 atoms, 288 k-points) to 25 s (8 atoms, 192 k-points, spin-polarised, light settings) on 4 vCPUs (AMD EPYC), summing to 2.9 min.", "Our DFT code, r²SCAN relaxation (4 atoms, 480 k-points, 7 steps): 16 s on 4 vCPUs (AMD EPYC).", "Our DFT code, r²SCAN relaxation (4 atoms, 2,352 k-points, 7 steps): 21 s on 16 vCPUs (AMD EPYC).", "Our DFT code, B3LYP single point, 3 runs (4 atoms, 288 k-points): from 47 s to 2.1 min (spin-polarised) on 16 vCPUs (AMD EPYC), summing to 5.0 min.", "Our DFT code, B3LYP relaxation (4 atoms, 288 k-points, 7 steps): 6.0 min on 16 vCPUs (Intel Xeon).", "Together these used 3.2 vCPU-hours."]}}